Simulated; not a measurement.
{"fragment": "CN", "formula": "CN", "face": "ε-TaN(10-11)", "about": "Part of a network of reactions for the thermal atomic layer deposition of TaN on itself. The slab was cut from the crystal at rev-vdW-DF2's lattice (a = 5.210, c = 2.913 Å), and is 9.2 Å thick, with its lowest 58% of atoms held and N outermost. In rev-vdW-DF2 it had the lowest surface energy of 12 endings with the film's own formula, of 4 low-index faces that aren't polar, each in its smallest cell. In rev-vdW-DF2's tests of this slab with Cl, CO and an adatom, a finer k-mesh than the energies' moved an energy of adsorption by up to 0.02 eV (0.7%), a wider cell (where the site was the same) by 0.006 eV (0.3%), and more held layers by 0.03 eV (1.1%), where the percentages are of those energies' mean size. Vibrations are taken on a rigid slab, so by the reduced mass the stretch of a bond to one of its N, other than H's, can be a quarter or more too low. The film is taken to be this form of the crystal, though it may grow in another, or be amorphous.", "method": "Plane-wave PAW DFT. rev-vdW-DF2 made the structures and vibrations, from starts that learned potentials proposed, and r²SCAN+rVV10, optB88-vdW and RPBE are single points on those structures. optB88-vdW is close kin to rev-vdW-DF2, so their agreement shows little, and RPBE has no dispersion, so it binds large fragments too weakly. A star marks what is adsorbed. Each fragment is alone in its cell on a clean face, where a film that grows is crowded and rough. Energies are electronic, with no zero-point energy unless they say so. The slab is Ta48N48, with its lowest 56 atoms held, in a cell of 1.12 nm² by 22.5 Å, with a dipole correction. Its k-mesh is 2×2 shifted for structures and 3×3 shifted for energies, which are extrapolated from a Gaussian smearing of 0.2 eV. Each energy had a search for lower electronic states. rev-vdW-DF2's also tested for a magnet, and the other methods have spin only where it found one. Free molecules and solids were relaxed in rev-vdW-DF2 too, in cells and meshes of their own, and each method has one cutoff for them and the slab. Atoms count as bonded within 1.22 times the sum of their covalent radii plus 0.1 Å, and hollows of different stacking aren't told apart. Wavenumbers are with the slab held still, so by the reduced mass the stretch of a bond to one of its atoms is too low, by up to about half where that atom is much the lighter.", "search": "The learned potential PET-MAD relaxed 40 starts, which were made by docking it at random sites. It then tried 16 changes to the lowest. Another learned potential relaxed 48 more starts. DFT relaxed 5 of the proposed structures.", "known_errors": ["Against 9 binding energies of H, O and small molecules on Ru, Rh and Ir, derived from measurements, the mean absolute error was 0.33 eV (29% of the mean size) in rev-vdW-DF2, 0.49 (43%) in r²SCAN+rVV10, 0.33 (29%) in optB88-vdW and 0.29 (25%) in RPBE. In rev-vdW-DF2, all of them were too strong. RPBE's error is mostly that of NH₃ and two alkanes, which it binds too weakly or not at all. In rev-vdW-DF2, 7 differences between them of over 0.2 eV (0.61 on average) were 25% off, and 100% had the right sign. So rev-vdW-DF2 missed our pass mark (0.2 eV and 25%, with differences under 50% off and 85% right in sign). Trends between faces are barely tested. No measured case had a halogen, a precursor or a large ligand, or was on Mo or a compound.", "A random 75 early fragments were searched again, about three times as hard and from another seed. In rev-vdW-DF2 that found a state over 0.1 eV lower (3% of a mean formation energy) in 6 of them, by at most 0.8 eV. The larger ones among them had had about 50 to 65 starts on PET-MAD, where later ones have 112."], "formation_energy_eV": {"reaction": "CH4(g) + NH3(g) → CN* + 3.5 H2(g)", "rev-vdW-DF2": 0.84, "r²SCAN+rVV10": 1.01, "optB88-vdW": 0.74, "RPBE": 1.5, "range": "0.76 eV, 74% of their mean size (0.27 eV without RPBE)", "signs": "agree"}, "in_rev-vdW-DF2": {"bonded": "C to 3 Ta; N to 2 Ta", "bonds_to_the_slab_Å": {"C1–Ta(s)": [2.12, 2.45, 2.5], "N2–Ta(s)": [2.13, 2.17]}, "own_bonds_Å": {"C1–N2": 1.28}, "bader_charge_e": -1.4, "bader_charges_e": {"C1": -0.06, "N2": -1.34}, "work_function_eV": {"clean": 4.28, "with_it": 4.51}, "d_band_centre_of_the_bonded_atoms_when_clean_eV": 0.94, "largest_move_of_a_slab_atom_Å": 0.16, "wavenumbers_cm-1": "305 331 421 465 521 1400", "poses_and_their_eV_above_it_on_the_structures_mesh": [["C to 3 Ta; N to 2 Ta", 0.0], ["C to 3 Ta; N to 3 Ta", 0.03], ["C to 3 Ta; N to 2 Ta", 0.1], ["C to 3 Ta; N to 3 Ta", 0.16]], "structure_Å": "C1 0.00 0.00 0.53; N2 1.16 0.54 0.66; Ta(s) 1.76 -0.43 -1.19; Ta(s) -1.64 -0.41 -0.75; Ta(s) 0.44 2.18 -0.50"}, "run_times": ["a search for a fragment's poses with the learned potential PET-MAD (98 atoms): 128 s on 16 vCPUs (AMD EPYC).", "relaxations with a learned potential, and not DFT (98 atoms): 9 s on one shared H100.", "rev-vdW-DF2 relaxation of a slab, 6 runs (96 to 98 atoms): 72 to 283 s each on 16 vCPUs (AMD EPYC, Intel Xeon).", "rev-vdW-DF2 single point on a slab, with a search for lower electronic states, 4 runs (96 to 98 atoms): 37 to 1,131 s each on 16 vCPUs (AMD EPYC, Intel Xeon).", "r²SCAN+rVV10 single point on a slab, with a search for lower electronic states, 2 runs (96 to 98 atoms): 173 to 267 s each on 16 vCPUs (AMD EPYC).", "optB88-vdW single point on a slab, with a search for lower electronic states, 2 runs (96 to 98 atoms): 66 to 99 s each on 16 vCPUs (AMD EPYC).", "RPBE single point on a slab, with a search for lower electronic states, 2 runs (96 to 98 atoms): 67 to 85 s each on 16 vCPUs (AMD EPYC).", "rev-vdW-DF2 force constants of an adsorbate by finite differences in the DFT code (98 atoms): 309 s on 16 vCPUs (AMD EPYC)."]}